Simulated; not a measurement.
{"formula": "BaCePt2As2", "space_group": "P-3m1", "property": "plasma frequency and Fermi velocity", "method": {"name": "r²SCAN", "program": "The DFT code and BoltzTraP2 26.3.1", "known_error": "In our tests on 28 metals, its plasma frequencies missed the measured ones by 13% in the median and were mostly too high, most of all in the magnets Fe and FeSn, at 1.7 and 2.6 times the measured."}, "notes": ["BoltzTraP2 interpolated the bands from 444 irreducible k-points. The sums over the Fermi surface are at 300 K, without spin–orbit coupling. The plasma frequency is Drude's, unscreened. All electrons are taken to have one mean free path λ, which isn't calculated. Correlations that make electrons heavier are left out.", "These are the figures of the magnetic order that is given, and can change much with that order.", "Where Ce's 4f states lie at the Fermi level, their correlation can make the real velocity and plasma frequency far lower.", "The remaining notes are on the crystal's structure and ground state.", "r²SCAN leaves the 4f electron of trivalent Ce at the Fermi level, which can make an insulator a metal. A partly filled 4f shell has several states in r²SCAN, and a calculation can end in one that is up to 0.1 eV per atom above the lowest.", "r²SCAN can give a metal moments that are too large, or that the real one lacks, and can choose the wrong order."], "caution": "The crystal's structure or ground state is in some doubt; see the notes after the results.", "structure": {"cell": {"a": 4.344, "c": 8.759}, "sites": [["Ba", "1a", 0, 0, 0], ["Ce", "1b", 0, 0, 0.5], ["Pt", "2d", "1/3", "2/3", 0.2829], ["As", "2d", "1/3", "2/3", 0.7341]], "relaxed_in": "r²SCAN", "starting_structure": "a calculated one from the Alexandria database"}, "values": {"plasma_frequency_eV": 2.8, "rms_fermi_velocity_1e5_m_per_s": 2.71, "resistivity_times_mean_free_path_1e-16_ohm_m2": 29.2, "lowest_plasma_frequency_eV": 0.49, "highest_plasma_frequency_eV": 3.41, "resistivity_times_mean_free_path_along_best_axis_1e-16_ohm_m2": 20.2, "resistivity_times_mean_free_path_along_worst_axis_1e-16_ohm_m2": 296, "spin_polarisation_of_current_percent": -32}, "ground_state": {"method": "r²SCAN", "program": "dft", "energy_above_hull_meV_per_atom": 0, "magnetic_order": "ferromagnetic", "kind_of_order_is_decided_in_this_method": false}, "notes_on_the_results": {"notes": ["The plasma frequency is 3.41 eV in the ab plane and 0.49 along c, with a root mean square of 2.80.", "The resistivity times λ is 20.2 × 10⁻¹⁶ Ω m² in the ab plane and 296 along c, with a harmonic mean of 29.2.", "The mean plasma frequency is 1.63 eV for the majority spin and 2.28 eV for the minority spin, which add in squares. In these sums the two spins have 0.87 and 0.10 states per eV and atom, with root-mean-square velocities of 1.67 and 6.71 × 10⁵ m/s. With one relaxation time, the current's spin polarisation is 32%, in favour of the minority spin.", "The remaining notes are on the crystal's structure and ground state.", "The magnetic order is undecided, since the lowest states are too close to rank with confidence."]}, "run_times": {"this_property": ["r²SCAN single point with band energies, 5 runs (6 atoms, 882 k-points, spin-polarised): from 20 s (bands at 69 k-points) to 69 s (bands at 320 k-points) on 16 vCPUs (Intel Xeon), summing to 3.3 min.", "BoltzTraP2, band interpolation and Boltzmann transport, 3 runs (6 atoms, 11 bands): from 5 s (69 irreducible k-points) to 6 s (444 irreducible k-points) on 4 vCPUs (AMD EPYC), summing to 16 s.", "Together these used 54 vCPU-minutes."]}}